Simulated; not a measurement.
{"formula": "PuPd5Al2", "space_group": "I4/mmm", "property": "magnetic ground state among collinear orders", "method": {"name": "r²SCAN", "program": "dft", "known_error": "On compounds of Ce, Yb and the actinides in our tests, it told rightly whether a magnet has a net moment or is an antiferromagnet in 29 of 41, and gave moments to 30 of 43 that have no magnetic order."}, "notes": ["The moments are spins alone, and a site's is that within a sphere whose radius is about 0.4 of its atom's shortest bond.", "The values with spin–orbit coupling rest on a further run, with no atom moved and the spins started along c. All the others leave it out. A small change in an actinide's spin doesn't show that the coupling matters little.", "A partly filled 5f shell has several states in r²SCAN, and a calculation can end in one that is up to 0.1 eV per atom above the lowest, with another gap and another ranking of the magnetic orders. In our tests, r²SCAN's volumes for metals with moments on plutonium ran from 6% too small to 10% too large.", "The moments on plutonium are the spins alone, without the orbital moment, which opposes the spin and is usually as large or larger. The real moments on plutonium, and their order, may be quite different, and in many such metals they vanish. With five 5f electrons plutonium's real moment is about 1 μB at most, and with six it is zero, so a larger spin here doesn't mean a larger real moment.", "DFT can miss strong correlation in the 5f bands of plutonium, so the real states at the Fermi level may be quite different.", "r²SCAN can give a metal moments that are too large, or that the real one lacks, and can choose the wrong order."], "caution": "Some of these results are doubtful; see the notes after them.", "structure": {"cell": {"a": 4.144, "c": 14.986}, "sites": [["Pu", "2a", 0, 0, 0], ["Pd", "2b", 0, 0, 0.5], ["Pd", "8g", 0, 0.5, 0.1466], ["Al", "4e", 0, 0, 0.2532]], "relaxed_in": "r²SCAN", "starting_structure": "a calculated one from the Materials Project"}, "values": {"magnetic_order": "antiferromagnetic", "kind_of_order_is_decided_in_this_method": true, "net_moment_μB_per_formula_unit": 0.0, "site_moments_μB": {"Pu": [4.73, -4.73]}, "with_spin_orbit": {"sizes_of_spin_moments_μB": {"Pu": 4.51}}, "without_it_on_the_same_k_points": {"sizes_of_spin_moments_μB": {"Pu": 4.73}}, "list_of_orders": [{"order": "the ground state's order (spins opposed in half of the Pu–Pu pairs at 4.14 Å and half at 8.05 Å)", "energy_meV_per_magnetic_atom": -19.0}, {"order": "spins opposed in all of the Pu–Pu pairs at 4.14 Å and half at 8.05 Å", "energy_meV_per_magnetic_atom": -17.2}, {"order": "spins opposed in none of the Pu–Pu pairs at 4.14 Å and all at 8.05 Å", "energy_meV_per_magnetic_atom": -6.0}, {"order": "parallel spins", "energy_meV_per_magnetic_atom": 0}]}, "measured": ["The measured magnetic order is antiferromagnetic, by magnetisation, heat capacity and resistivity, at low temperature (Griveau et al., Journal of Nuclear Materials, 2009).", "A real order can be non-collinear, or repeat over a longer distance than any of the few arrangements that are calculated."], "ground_state": {"method": "r²SCAN", "program": "dft", "energy_above_hull_meV_per_atom": 0}, "notes_on_the_results": {"notes": ["By their coarse meshes of k-points, the list's energies can be several meV off.", "Spins are opposed in half of the Pu–Pu pairs at 4.14 Å and in all at 5.86 Å. The spins form alternating (101) layers, 4.0 Å apart.", "This is the lowest state found from four collinear starts. The list's distances and energies, per Pu, are from rougher runs with fewer k-points, on the structure to which parallel spins first relaxed. With the two compared states relaxed and with the full k-points, this state lies 8.2 meV per Pu below parallel spins.", "Parallel spins gain 8.9 meV per Pu by a distortion that changes the crystal's symmetry, to which an opposed order led, and the comparison allows for that. Much of that gain may come from another filling of the f orbitals, and not from the atoms' moves.", "In its magnetic order, a distortion strains the crystal by up to 0.3% and shifts atoms by up to 0.01 Å, which is averaged out in the structure that is given."]}}